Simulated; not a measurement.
{"formula": "MgZnTi2O6", "space_group": "R3", "property": "relaxed structure and formation energy", "method": {"name": "r²SCAN", "program": "dft", "known_error": "On oxides and halides in our tests, it missed measured formation enthalpies by 0.07 eV per atom and volumes by 1% on average. Its competing phases and elements may have used any of our builds. Put on one zero, their energies agreed within 0.13 meV per atom in nine of ten, but about one magnetic run in fifty ended in another state."}, "notes": ["A learned potential took the relaxation's first steps, and DFT finished it. No distortion of lower symmetry was looked for, except any that an order of spins or orbitals brings, so the crystal may be unstable against one.", "The hull is built from a list of measured and predicted phases of these elements, in the same method. Most of those were relaxed by a learned potential and then loosely by DFT, which in a few left the potential's cell as it was.", "In our tests the cohesive energies of 22 transition metals missed by 0.4 eV per atom on average, and a compound carries its elements' errors in proportion.", "A label such as Ti1 counts that element's sites, in the structure's order.", "The formation energy is relative to hcp Mg, hcp Zn, ω-Ti (lower in r²SCAN than its usual form) and O₂ molecules.", "Our list of phases has no other structure of this formula, so none was compared.", "The relaxed crystal is itself among the listed phases, one from the Materials Project.", "In a wide-gap oxide of Ti, V, Nb, Ta, Mo or W, the gap in r²SCAN is typically 0 to 15% below the measured edge of absorption, by our tests."], "structure": {"cell": {"a": 5.06, "c": 13.89}, "sites": [["Mg", "3a", 0, 0, 0], ["Zn", "3a", 0, 0, 0.2847], ["Ti", "3a", 0, 0, 0.4995], ["Ti", "3a", 0, 0, 0.7895], ["O", "9b", 0.0167, 0.6482, 0.0669], ["O", "9b", 0.0399, 0.3506, 0.5592]], "relaxed_in": "r²SCAN", "before_relaxation": {"source": "a calculated one from the Materials Project", "space_group": "R3", "cell": {"a": 5.114, "c": 14.058}, "sites": [["Mg", "3a", 0, 0, 0], ["Zn", "3a", 0, 0, 0.2836], ["Ti", "3a", 0, 0, 0.498], ["Ti", "3a", 0, 0, 0.7883], ["O", "9b", 0.0159, 0.6468, 0.0652], ["O", "9b", 0.04, 0.3503, 0.5573]]}}, "values": {"formation_energy_eV_per_atom": -2.95, "energy_above_hull_meV_per_atom": 4, "cohesive_energy_eV_per_atom": 5.91, "band_gap_eV": 3.69, "gap_is_direct": false, "least_direct_gap_eV": 3.74, "density_g_per_cm3": 4.55, "volume_Å3_per_atom": 10.27, "magnetic_order": "none", "dimensions_of_bonding": 3, "is_polar": true, "nearest_neighbours_Å": {"Ti–O": 1.86, "Zn–O": 2.02, "Mg–O": 2.05}, "neighbours": {"Mg": "6 O (3 at 2.05 and 3 at 2.15 Å) [MgO₆ octahedron, angles 77 to 101°]", "Zn": "6 O (3 at 2.02 and 3 at 2.24 Å) [ZnO₆ octahedron, uneven bonds, angles 74 to 105°]", "Ti1": "6 O (3 at 1.88 and 3 at 2.08 Å) [TiO₆ octahedron, uneven bonds, angles 81 to 102°]", "Ti2": "6 O (3 at 1.86 and 3 at 2.11 Å) [TiO₆ octahedron, uneven bonds, angles 79 to 104°]", "O1": "2 Ti at 1.86 and 2.08 Å, 1 Mg at 2.05 Å and 1 Zn at 2.24 Å", "O2": "2 Ti at 1.88 and 2.11 Å, 1 Zn at 2.02 Å and 1 Mg at 2.15 Å"}, "shortest_distances_of_other_pairs_Å": {"Mg–Ti": 2.92, "Ti–Ti": 2.98, "Zn–Ti": 2.98, "Mg–Zn": 3.0}, "lowest_mixture_of_other_formulas": [{"formula": "Zn2Ti3O8", "space_group": "P4_332", "share_of_atoms": 0.433, "formation_energy_eV_per_atom": -2.822, "structure_is_from": "the Materials Project"}, {"formula": "MgTiO3", "space_group": "R-3", "share_of_atoms": 0.333, "formation_energy_eV_per_atom": -3.241, "structure_is_from": "the Materials Project"}, {"formula": "MgZnTiO4", "space_group": "P4_322", "share_of_atoms": 0.233, "formation_energy_eV_per_atom": -2.791, "structure_is_from": "our own calculations"}], "energy_above_that_mixture_meV_per_atom": 4}, "notes_on_the_results": {"notes": ["Through its 6 O, Mg shares a face with 1 Ti, edges with 3 Zn, and corners with 9 Ti. Through its 6 O, Zn shares a face with 1 Ti, edges with 3 Mg, and corners with 9 Ti. Through its 6 O, Ti1 shares a face with 1 Zn, edges with 3 Ti, and corners with 6 Mg and 3 Zn. Through its 6 O, Ti2 shares a face with 1 Mg, edges with 3 Ti, and corners with 3 Mg and 6 Zn.", "No moments survive from a start with parallel spins.", "The band gap is indirect, from a point near k = (0, 0, 0.5) to a point near k = (0.49, −0.39, 0.47). The least direct gap lies at a point near k = (0.02, 0.44, 0.34). Here k is in the reciprocal axes of the conventional cell."]}, "run_times": {"relaxation_and_ground_state": ["The learned potential PET-MAD, first guess at the structure, which DFT may not use (10 atoms): 8 s on 4 vCPUs (Intel Xeon).", "r²SCAN single point, 2 runs (10 atoms): 9 s (98 k-points, spin-polarised) and 10 s (432 k-points) on 4 vCPUs.", "r²SCAN relaxation (10 atoms, 98 k-points, 5 steps): 10 s on 4 vCPUs (Intel Xeon 6975P-C).", "r²SCAN single point with band energies, 3 runs (10 atoms, 98 k-points): from 7 s (bands at 15 k-points) to 19 s (bands at 92 k-points) on 4 vCPUs (AMD EPYC), summing to 39 s.", "Together these used 5.1 vCPU-minutes."]}}